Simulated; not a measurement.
{"formula": "GdCrRuO6", "space_group": "Cc", "property": "relaxed structure and formation energy", "method": {"name": "r²SCAN+U (U = 1 eV on Cr)", "program": "dft", "known_error": "On oxides and halides with a U in our tests, it missed measured formation enthalpies by 0.03 eV per atom and volumes by 1% on average. Its competing phases and elements may have used any of our builds. Put on one zero, their energies agreed within 0.13 meV per atom in nine of ten, but about one magnetic run in fifty ended in another state."}, "notes": ["A learned potential took the relaxation's first steps, and DFT finished it. No distortion of lower symmetry was looked for, except any that an order of spins or orbitals brings, so the crystal may be unstable against one.", "The hull is built from a list of measured and predicted phases of these elements, in the same method. Most of those were relaxed by a learned potential and then loosely by DFT, which in a few left the potential's cell as it was.", "The energies of the metals with a U, and of O₂, F₂ and Cl₂, each have a shift that is fitted to measured formation enthalpies.", "A label such as O1 counts that element's sites, in the structure's order.", "Our list of phases has no other structure of this formula, so none was compared.", "Its gap is called direct or indirect in the zone of the magnetic cell, which is twice as large as the crystal's primitive cell and folds its bands.", "The calculation leaves out spin–orbit coupling, which is strong on Ru, and can change or remove the moments, and with them the order and any gap.", "r²SCAN+U can choose the wrong magnetic order, or give one to a crystal that really has none.", "With a U, an order of the d orbitals can distort a crystal far more than it really does."], "caution": "Some of these results are doubtful; see the notes after them.", "values": {"formation_energy_eV_per_atom": -2.236, "energy_above_hull_meV_per_atom": 30, "band_gap_eV": 0.65, "gap_is_direct": true, "least_direct_gap_eV": 0.65, "density_g_per_cm3": 6.17, "volume_Å3_per_atom": 12.15, "magnetic_order": "antiferromagnetic", "kind_of_order_is_decided_in_this_method": true, "net_moment_μB_per_formula_unit": 0.0, "dimensions_of_bonding": 3, "is_polar": true, "nearest_neighbours_Å": {"Cr–O": 1.84, "Ru–O": 1.92, "Gd–O": 2.28}, "neighbours": {"Gd": "6 O at 2.28 to 2.38 Å [GdO₆ octahedron, angles 84 to 95°]", "Cr": "6 O at 1.84 to 1.96 Å [CrO₆ octahedron, angles 80 to 97°]", "Ru": "6 O at 1.92 to 1.97 Å [RuO₆ octahedron, angles 80 to 96°]", "O1, O2, O3, O4, O5 and O6": "1 Cr at 1.84 to 1.96 Å, 1 Ru at 1.92 to 1.97 Å (Cr–O–Ru 96 to 100°) and 1 Gd at 2.28 to 2.38 Å"}, "shortest_distances_of_other_pairs_Å": {"Cr–Ru": 2.9, "Gd–Cr": 3.79, "Gd–Ru": 3.79}, "lowest_mixture_of_other_formulas": [{"formula": "GdCrO4", "space_group": "I4_1/amd", "share_of_atoms": 0.5, "formation_energy_eV_per_atom": -2.749, "structure_is_from": "the Materials Project"}, {"formula": "CrRu3O8", "space_group": "Immm", "share_of_atoms": 0.333, "formation_energy_eV_per_atom": -1.502, "structure_is_from": "our own calculations"}, {"formula": "GdRuO4", "space_group": "P2_1/c", "share_of_atoms": 0.167, "formation_energy_eV_per_atom": -2.348, "structure_is_by_analogy": true}], "energy_above_that_mixture_meV_per_atom": 30}, "structure": {"cell": {"a": 5.027, "b": 8.812, "c": 9.873, "beta": 90.54}, "sites": [["Gd", "4a", 0, 0.0015, 0], ["Cr", "4a", 0.002, 0.3365, 0.7506], ["Ru", "4a", 0.494, 0.1656, 0.752], ["O", "4a", 0.1259, 0.4932, 0.6457], ["O", "4a", 0.1752, 0.1813, 0.6424], ["O", "4a", 0.1757, 0.1799, 0.1484], ["O", "4a", 0.3021, 0.3169, 0.8603], ["O", "4a", 0.3173, 0.3166, 0.3565], ["O", "4a", 0.3604, 0.001, 0.862]], "relaxed_in": "r²SCAN+U (U = 1 eV on Cr)", "before_relaxation": {"source": "a calculated one from the Open Quantum Materials Database", "space_group": "P-31c", "cell": {"a": 5.113, "c": 9.707}, "sites": [["Gd", "2b", 0, 0, 0], ["Cr", "2c", "1/3", "2/3", 0.25], ["Ru", "2d", "2/3", "1/3", 0.25], ["O", "12i", 0.0053, 0.3654, 0.6392]]}}, "notes_on_the_results": {"notes": ["The crystal's relaxation began in space group P-31c with 18 atoms in the primitive cell, and didn't keep that symmetry.", "Through its 6 O, Gd shares corners with 6 Cr and 6 Ru. Through its 6 O, Cr shares edges with 3 Ru, and corners with 6 Gd. Through its 6 O, Ru shares edges with 3 Cr, and corners with 6 Gd.", "The formation energy is relative to ferromagnetic hcp Gd, Cr's fitted energy, hcp Ru and O₂'s fitted energy.", "Occupations of the d shells' natural orbitals, out of 1 for each spin, with U = 1 eV on Cr: Cr, majority 0.96 × 2, 0.43, 0.41, 0.36 and minority 0.33, 0.31, 0.19, 0.14, 0.13.", "The electrons with a U may settle in several states, and this is the lowest that a search found in this cell. The orbitals with a U have less symmetry than the starting structure, and the atoms were free to follow.", "The crystal has moments on Ru, which has no U, and in our tests on such compounds the gap in r²SCAN+U was typically a third of HSE06's."]}, "run_times": {"relaxation_and_ground_state": ["The learned potential PET-OMat, first guess at the structure, which DFT may not use (18 atoms): 11 s on 4 vCPUs (AMD EPYC).", "r²SCAN+U single point, 22 runs (18 atoms, spin-polarised): from 19 s (48 k-points) to 2.5 min (60 k-points, light settings) on 4 vCPUs (Intel Xeon), summing to 24 min.", "r²SCAN+U single point, 41 runs (spin-polarised): from 10 s (18 atoms, 75 k-points, light settings) to 99 s (36 atoms, 128 k-points) on 16 vCPUs, summing to 26 min.", "r²SCAN+U search for the lowest filling of the orbitals, 3 runs (spin-polarised, light settings): from 80 s (36 atoms, 6 k-points) to 15 min (18 atoms, 12 k-points) on 4 vCPUs (Intel Xeon), summing to 20 min.", "r²SCAN+U relaxation, 17 runs (spin-polarised): from 33 s (18 atoms, 256 k-points, 6 steps) to 4.7 min (36 atoms, 128 k-points, 2 steps) on 16 vCPUs, summing to 34 min.", "r²SCAN+U single point, 7 runs (spin-polarised, light settings): from 31 s to 2.9 min (both of those: 18 atoms, 108 k-points) on 16 vCPUs (Intel Xeon), summing to 11 min.", "r²SCAN+U single point, 10 runs (18 atoms, spin-polarised, light settings): from 79 s to 4.7 min (both of those: 108 k-points) on 4 vCPUs (Intel Xeon), summing to 26 min.", "r²SCAN+U relaxation, 2 runs (18 atoms, spin-polarised): 38 s (256 k-points, 2 steps) and 98 s (108 k-points, 6 steps) on 16 vCPUs.", "r²SCAN+U single point with band energies, 3 runs (36 atoms, 128 k-points, spin-polarised): from 2.0 min (bands at 26 k-points) to 3.9 min (bands at 121 k-points) on 16 vCPUs (Intel Xeon), summing to 8.0 min.", "Together these used 26 vCPU-hours."]}}